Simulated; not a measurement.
{"formula": "Ag3P11", "space_group": "Cm", "property": "surface energy and band edges", "of": {"face": "(1 1 0)", "terminations": ["Ag, with P at 0.17 Å beneath it as cut", "P, with P at 0.89 Å and Ag at 1.50 Å beneath it as cut"]}, "method": {"name": "r²SCAN on a slab, with HSE06 for the band edges that are marked so", "program": "dft", "known_error": "We haven't tested such a face's values against measurement."}, "notes": ["The surface stress is rough: in our test on one face of a metal, it went from 0.8 to 1.9 N/m with the mesh and the thickness.", "The cut breaks 8.8 Ag–P (2.50 to 2.57 Å) and 2.2 P–P (2.25 Å) bonds per nm², for the two new faces together.", "The slab's two sides differ, so its energy and stress are their means, and any pair of numbers is in the order of the terminations.", "The slab is bare and stoichiometric. A learned potential (PET-OMat) chose its cut and starting positions, from which r²SCAN relaxed it, with its middle held. A reconstruction may have been missed."], "caution": "Some of these results are doubtful; see the notes after them.", "structure": {"cell": {"a": 13.049, "b": 7.587, "c": 6.637, "beta": 118.92}, "sites": [["Ag", "2a", 0, 0, 0], ["Ag", "2a", 0.2921, 0, 0.0269], ["Ag", "2a", 0.589, 0, 0.7982], ["P", "2a", 0.0832, 0, 0.7245], ["P", "2a", 0.4917, 0, 0.0485], ["P", "2a", 0.8104, 0, 0.0399], ["P", "4b", 0.0209, 0.2443, 0.5272], ["P", "4b", 0.0802, 0.2713, 0.2622], ["P", "4b", 0.2627, 0.3507, 0.498], ["P", "4b", 0.3333, 0.2775, 0.2676]], "relaxed_in": "r²SCAN", "starting_structure": "a measured one from the Crystallography Open Database", "slab": {"atoms": 42, "thickness_A": 19.0, "surface_cell": {"a": 6.64, "b": 7.55, "gamma": 65.3}}}, "values": {"mean_surface_energy_J_per_m2": 0.59, "ionisation_energy_eV": null, "electron_affinity_eV": null, "mean_tensile_surface_stress_averaged_over_directions_N_per_m": -0.2, "outer_atoms_move_out_from_slab_middle_A": [{"Ag": -0.69}, {"P": -0.21}]}, "ground_state": {"method": "r²SCAN", "program": "dft", "energy_above_hull_meV_per_atom": 0, "magnetic_order": "none"}, "notes_on_the_results": {"notes": ["Once relaxed, the slab seems to have an electric field inside, which tilts its levels from one face to the other. So its levels are unreliable, and aren't given as values.", "The slab has no gap, because its faces have states of their own or charge passes between them. Moments or a larger reconstruction could open a gap and lower the energy.", "Another cut of this face, which the learned potential puts about as low or lower, wasn't calculated to the end or failed a check.", "The remaining notes are on the crystal's structure and ground state.", "At its size, the gap in r²SCAN is typically 20 to 40% too narrow, by our tests, and can be under half the real one."]}, "run_times": {"this_property": ["The learned potential PET-OMat, first guess at the structure, which DFT may not use (14 atoms): 11 s on 4 vCPUs (AMD EPYC).", "The learned potential PET-OMat, screening and relaxations of candidate slabs, 4 runs (at most 128 atoms): from 66 s (1 face) to 8.0 min (13 faces) on 16 vCPUs, summing to 12 min.", "r²SCAN single point, 33 runs: from 13 s (28 atoms, 12 k-points, cell with vacuum) to 10 min (140 atoms, 32 k-points, cell with vacuum) on 16 vCPUs, summing to 79 min.", "r²SCAN single point, 6 runs: from 19 s (14 atoms, 96 k-points) to 37 s (28 atoms, 9 k-points, cell with vacuum) on 4 vCPUs (AMD EPYC), summing to 3.0 min.", "r²SCAN relaxation in a fixed cell, 11 runs (cell with vacuum): from 26 s (28 atoms, 9 k-points, 7 steps) to 12 min (140 atoms, 15 k-points, 7 steps) on 16 vCPUs (AMD EPYC), summing to 25 min.", "HSE06 single point with band energies (14 atoms, 48 k-points, bands at 2 k-points): 40 s on 16 vCPUs (AMD EPYC).", "r²SCAN single point with band energies, 2 runs (14 atoms, bands at 1 k-point): 8 s (48 k-points) and 16 s (75 k-points) on 4 vCPUs (AMD EPYC).", "r²SCAN single point with band energies (42 atoms, 16 k-points, bands at 13 k-points, cell with vacuum): 39 s on 16 vCPUs (AMD EPYC).", "HSE06 single point (84 atoms, 6 k-points, cell with vacuum): 85 min on 32 vCPUs (AMD EPYC).", "HSE06 single point, 3 runs (28 atoms, cell with vacuum): from 4.7 min (9 k-points) to 13 min (12 k-points) on 16 vCPUs (AMD EPYC), summing to 24 min.", "Together these used 83 vCPU-hours.", "These runs were for 8 cuts of its faces together."]}}